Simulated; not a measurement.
{"formula": "LiSb4F13", "space_group": "I-4", "property": "Mössbauer parameters", "of": {"nucleus": "121Sb"}, "method": {"name": "r²SCAN", "program": "dft", "known_error": "In our tests its isomer shifts missed 16 measured ones by 0.5 mm/s on average, and its quadrupole couplings missed 83 measured ones of various elements, three of them Sb's, by 10% in the median."}, "notes": ["The parameters are for atoms at rest. Velocities are for the γ ray of 37.13 keV. The coupling is eQVzz, for the ground level's tabulated quadrupole moment Q of −543 mb (Stone, IAEA, INDC(NDS)-0833, 2021).", "The isomer shift is against InSb, from the density at the nucleus by a straight line that is fitted to the measured shifts of 16 sites. In our tests that line put InSb itself at +0.47 mm/s, and not at zero. How well it ranks similar crystals hasn't been tested.", "Spin–orbit coupling is left out, which can move the gradients at and beside Sb. In our tests it moved some heavy elements' by next to nothing, and Bi's in Bi₂Se₃ by over half.", "The remaining notes are on the crystal's structure and ground state.", "The gap of a halide in r²SCAN is typically 25 to 35% too narrow, by our tests."], "values": {"sites": {"Sb": {"isomer_shift_mm_per_s": -7.45, "quadrupole_coupling_mm_per_s": 15.11, "Vzz_1e21_V_per_m2": -34.5, "asymmetry": 0.16, "Vzz_axis": "at right angles to c"}}}, "structure": {"cell": {"a": 9.762, "c": 5.544}, "sites": [["Li", "2a", 0, 0, 0], ["Sb", "8g", 0.0301, 0.2841, 0.4957], ["F", "2c", 0, 0.5, 0.25], ["F", "8g", 0.0553, 0.8595, 0.7077], ["F", "8g", 0.106, 0.3711, 0.8932], ["F", "8g", 0.0949, 0.7847, 0.247]], "relaxed_in": "r²SCAN", "starting_structure": "a guess, made by putting other elements into another crystal's structure, and relaxing or resizing it with learned potentials"}, "ground_state": {"method": "r²SCAN", "program": "dft", "energy_above_hull_meV_per_atom": 34, "magnetic_order": "none"}, "notes_on_the_results": {"notes": ["By Löwdin's projections, Sb's valence shell holds 1.80 s and 1.46 p electrons, of which the p orbital along the axis of Vzz holds 0.63 electrons, and the two across it 0.41 each on average. These counts move charge from anions to cations, so they compare only between sites with like neighbours, and to about 0.03 electron. In our tests such counts followed large changes of a gradient, but not always those of about 10%. In a few test crystals an s electron was worth about −19 mm/s of shift, and a p electron +1."]}, "run_times": {"this_property": ["r²SCAN single point with electric field gradients (18 atoms, 160 k-points): 11 s on 4 vCPUs (AMD EPYC).", "r²SCAN single point (18 atoms, 160 k-points): 19 s on 4 vCPUs (AMD EPYC).", "Together these used 2.0 vCPU-minutes."]}}